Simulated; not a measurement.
{"formula": "CdCN2", "space_group": "R-3m", "property": "vacancy", "of": {"defect": "Cd vacancy", "charge": 0}, "method": {"name": "r²SCAN supercell, relaxed in a fixed cell", "program": "dft", "known_error": "In 25 pure metals the vacancy's energy was 0.3 eV from the measured one on average and up to 1.1 eV off, and five vacancies other than O's in compounds with a gap were 0.2 to 1.1 eV too low; no alloy or metallic compound was checked, and of magnetic compounds only two oxides, whose O vacancies were 0.3 and 0.9 eV too high."}, "notes": ["It is in a supercell of 72 atoms that repeats every 10.6 Å.", "In the compound the chemical potential of Cd is at most its element's, and wherever it is lower, the vacancy costs less by as much.", "Only the neutral defect was calculated, though in a crystal with a gap a charged one may cost less.", "The remaining notes are on the crystal's structure and ground state.", "The gap in r²SCAN is typically 20 to 30% too narrow, by our tests."], "caution": "Some of these results are doubtful; see the notes after them.", "values": {"formation_energy_with_its_atom_put_in_its_element_eV": 3.67, "the_same_with_no_atom_moved_eV": 4.63, "element_as": "hcp Cd (space group P6_3/mmc)", "change_of_net_moment_muB": 0.0}, "structure": {"cell": {"a": 3.547, "c": 14.549}, "sites": [["Cd", "3a", 0, 0, 0], ["C", "3b", 0, 0, 0.5], ["N", "6c", 0, 0, 0.4156]], "relaxed_in": "r²SCAN", "starting_structure": "a measured one from the Crystallography Open Database"}, "ground_state": {"method": "r²SCAN", "program": "dft", "energy_above_hull_meV_per_atom": 0, "magnetic_order": "none"}, "notes_on_the_results": {"notes": ["Relaxing moves the nearest atoms: 6 N by 0.27 Å outwards on average.", "The crystal's gap in r²SCAN is 2.78 eV, and the vacancy leaves 2.0 holes in the valence band or near it. Electrons or holes crowd the band of so small a cell, and an estimate of that, 0.08 eV, has been taken off the energy.", "Many real oxides, nitrides and halides trap a hole on one or two anions beside a cation's vacancy, and a functional without exact exchange tends to spread it. So such a vacancy's empty levels may lie much deeper in the gap, and nothing here shows that it is a shallow acceptor.", "A learned potential (PET-OMat) gave DFT its first guess, and found no other low minimum by pushing the atoms around this vacancy. Two further starting structures for DFT had a new bond between two of the vacancy's anions. Those gave no clearly lower form. Also relaxed: the same site from a starting structure with bonded anions, 0.94 eV higher (its largest move is N's 1.09 Å and its shortest new contact is N–N at 1.47 Å); the same site from a starting structure with bonded anions, 1.49 eV higher (its largest move is C's 1.01 Å and its shortest new contact is N–N at 1.46 Å)."]}, "run_times": {"this_property": ["The learned potential PET-OMat, relaxations of a supercell with a vacancy (71 atoms, 1 defect position): 2.1 min on 16 vCPUs (AMD EPYC).", "r²SCAN relaxation in a fixed cell, 4 runs (9 k-points): from 15 s (71 atoms, 5 steps) to 67 s (71 atoms, 14 steps) on 16 vCPUs (AMD EPYC), summing to 2.8 min.", "r²SCAN single point, 8 runs (71 atoms): from 11 s (9 k-points) to 40 s (9 k-points, spin-polarised) on 16 vCPUs (AMD EPYC), summing to 3.5 min.", "r²SCAN single point, 2 runs (4 atoms): 6 s (162 k-points) and 7 s (324 k-points) on 4 vCPUs (AMD EPYC).", "Together these used 2.3 vCPU-hours.", "Its runs, timed or not, include those on the perfect crystal, but not any shared ones behind its element's energy."]}}